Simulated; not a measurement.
{"formula": "MnFeGa", "space_group": "I4mm", "property": "magnetic ground state among collinear orders", "method": {"name": "r²SCAN", "program": "dft", "known_error": "On metals of V to Ni other than oxides and halides in our tests, it told rightly whether a magnet has a net moment or is an antiferromagnet in 82 of 96, made strong magnets' net moments 14% too large on average, and gave moments to 13 of 22 that have no magnetic order. Its competing phases and elements may have used any of our builds. Put on one zero, their energies agreed within 0.13 meV per atom in nine of ten, but about one magnetic run in fifty ended in another state."}, "notes": ["The moments are spins alone, and a site's is that within a sphere whose radius is about 0.4 of its atom's shortest bond.", "Moments that are too large can reverse the polarisation's sign, as they do in iron.", "r²SCAN puts the magnetic metals Cr, Fe and Co too low in energy beside many of their compounds, so one that has been made can seem unstable, most of all where that element is among its competing phases.", "In our tests r²SCAN made most magnetic metals' net moments too large, a few by over half. A weak moment can be several times too large, and even a large one may not be real.", "r²SCAN's large moments on Mn made several metals' volumes over 5% too large in our tests."], "caution": "Some of these results are doubtful; see the notes after them.", "structure": {"cell": {"a": 3.067, "c": 8.495}, "sites": [["Mn", "2a", 0, 0, 0], ["Fe", "2a", 0, 0, 0.3345], ["Ga", "2a", 0, 0, 0.6767]], "relaxed_in": "r²SCAN", "starting_structure": "a calculated one from the Alexandria database"}, "values": {"magnetic_order": "ferromagnetic", "kind_of_order_is_decided_in_this_method": true, "net_moment_μB_per_formula_unit": 6.0, "magnetisation_T": 1.75, "site_moments_μB": {"Mn": 3.48, "Fe": 2.72, "Ga": -0.12}, "spin_polarisation_at_fermi_level_percent": -62, "list_of_orders": [{"order": "parallel spins", "energy_meV_per_magnetic_atom": 0}, {"order": "spins opposed in 1/4 of the Fe–Mn pairs at 2.57 Å, none at 2.83 Å and half of the Mn–Mn pairs at 3.06 Å", "energy_meV_per_magnetic_atom": 46}, {"order": "spins opposed in half of the Fe–Mn pairs at 2.57 Å, none at 2.83 Å and half of the Mn–Mn pairs at 3.06 Å", "energy_meV_per_magnetic_atom": 47}, {"order": "spins opposed in all of the Fe–Mn pairs at 2.57 Å, none at 2.83 Å and none of the Mn–Mn pairs at 3.06 Å", "energy_meV_per_magnetic_atom": 200}, {"order": "Fe opposed to Mn (spins opposed in all of the Fe–Mn pairs at 2.57 Å, all at 2.83 Å and none of the Mn–Mn pairs at 3.06 Å) (1.8 μB on Fe)", "energy_meV_per_magnetic_atom": 291}]}, "ground_state": {"method": "r²SCAN", "program": "dft", "energy_above_hull_meV_per_atom": 98}, "notes_on_the_results": {"notes": ["By their coarse meshes of k-points, the list's energies can be several meV off.", "The polarisation is averaged over about 0.1 eV, and is negative since it favours the minority spin.", "The crystal's relaxation moved far from the starting structure.", "Another structure of this formula, one from OQMD in space group Pnma, lies 86 meV per atom below the crystal.", "This is the lowest state found from 15 collinear starts. The list's distances and energies, per Mn or Fe atom, are from rougher runs with fewer k-points, on the structure relaxed from parallel spins. With the two compared states relaxed and with the full k-points, the best other state of this shape (spins opposed in half of the Fe–Mn pairs at 2.57 Å, none at 2.83 Å and half of Mn–Mn at 3.06 Å) lies 41 meV per Mn or Fe atom higher. The list leaves out further states, from +61 up.", "From the starting structure, an opposed order ends in a cell of another shape, which differs from this one by a strain of up to 29%, and lies 35 meV per Mn or Fe atom above the ground state. That isn't a coupling of the spins."]}}